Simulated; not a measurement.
{"formula": "NaCd2ZnF8", "space_group": "Cmmm", "property": "orbital make-up of the electronic states", "method": {"name": "r²SCAN, with Löwdin's projections of the states", "program": "our DFT code", "known_error": "In our tests on 61 crystals, our DFT code and VASP agreed within 0.05 eV on a centre and 1 point on a share nine times in ten, but another choice of orbitals often changes a share by 10 to 60% of itself, and typically moves a centre by 0.1 eV, or by 0.3 for an early metal's d and 0.7 for a metal's p."}, "notes": ["Our DFT code projects the states on free atoms' orbitals, made orthogonal by Löwdin's method, and our own script averages over energy, so counts and shares are approximate.", "A shell's centre is the mean energy of the middle 80% of its filled states, over all its element's atoms, and its marks are the means around their 10% and 90% points. Its count includes its share of the bonds, so a formally empty shell has one too.", "What a shell has below the lowest energy that is counted, as in the 2s bands of N, O and F, is left out, so its count can be short.", "In our tests against measurement (in arXiv:1505.05245 and arXiv:2007.11150), r²SCAN put the d states of Zn and Cd 1.6 to 3.2 eV too high.", "Energies are from the valence-band top, and states are counted down to −12 eV, or −17 for Cd 4d and Zn 3d. A shell may have gaps between its marks, so its centre is a mean and needn't be a level. Weight in a distant band can pull a mark far out, and the centre too.", "The shares of the highest filled and the lowest empty state are means over any states that are degenerate with them. Those within 0.3 eV can differ, since a flatter band nearby can outweigh that state.", "The rest of the states lies in shells that aren't named, such as most elements' outer s, or in no orbital, as between the atoms. Most metals' empty p shells aren't projected on, so their neighbours' counts and shares take in part of that weight.", "The remaining notes are on the crystal's structure and ground state.", "By the formula's charges, its anions' p bands have holes, which r²SCAN tends to spread too far. A real crystal would probably trap those, on single anions or between two, and so have a wider gap.", "r²SCAN can choose the wrong magnetic order, or give one to a crystal that really has none."], "structure": {"cell": {"a": 6.96, "b": 7.072, "c": 6.774}, "sites": [["Na", "2a", 0, 0, 0], ["Cd", "4l", 0, 0.5, 0.2533], ["Zn", "2d", 0, 0, 0.5], ["F", "4i", 0, 0.3082, 0], ["F", "4j", 0, 0.2925, 0.5], ["F", "8o", 0.1846, 0, 0.2916]], "relaxed_in": "r²SCAN", "starting_structure": "a calculated one from the Alexandria database"}, "values": {"filled_shells": {"Cd 4d": {"electrons_per_atom": 9.9, "centre_eV": -4.92, "lower_mark_eV": -5.7, "upper_mark_eV": -2.3}, "Zn 3d": {"electrons_per_atom": 9.7, "centre_eV": -4.31, "lower_mark_eV": -5.6, "upper_mark_eV": -1.6}, "F 2p": {"electrons_per_atom": 5.7, "centre_eV": -1.91, "lower_mark_eV": -4.6, "upper_mark_eV": -0.6}}, "shares_within_0.3_eV_of_the_valence_band_top_percent": {"F 2p": 77, "Cd 4d": 17, "Zn 3d": 6, "the rest": 1}, "shares_within_0.3_eV_of_the_conduction_band_bottom_percent": {"F 2p": 69, "Zn 3d": 21, "Cd 4d": 8, "the rest": 1}, "shares_of_the_highest_filled_state_percent": {"F 2p": 73, "Cd 4d": 13, "Zn 3d": 13, "the rest": 1}, "shares_of_the_lowest_empty_state_percent": {"F 2p": 68, "Zn 3d": 23, "Cd 4d": 7, "the rest": 1}}, "ground_state": {"method": "r²SCAN", "program": "our DFT code", "energy_above_hull_meV_per_atom": 46, "magnetic_order": "antiferromagnetic"}, "run_times": {"this_property": ["Our DFT code, r²SCAN single point with density of states (24 atoms, 175 k-points, 539-point k-mesh for the density of states, spin-polarised): 99 s on 16 vCPUs (Intel Xeon)."]}}